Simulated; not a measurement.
{"formula": "Fe5Ni6Pd", "space_group": "Cmmm", "property": "magnetic moments under pressure", "method": {"name": "r²SCAN, from cells of slightly less and more volume with the shape and atoms relaxed, at 0 K", "program": "dft", "known_error": "In our tests of r²SCAN on three strongly magnetic metals, the net moment's fall with pressure was within 12% of the measured one in two of them, but three times too small in YFe₂, and in 29 crystals whose d ln m/d ln V was 1 or more, another meta-GGA found no magnetic order in half, and typically differed by a factor of two in the rest."}, "notes": ["The remaining notes are on the crystal's structure and ground state.", "r²SCAN puts the magnetic metals Cr, Fe and Co too low in energy beside many of their compounds, so one that has been made can seem unstable, most of all where that element is among its competing phases.", "r²SCAN can give a metal moments that are too large, or that the real one lacks, and can choose the wrong order."], "values": {"log_moment_slope_with_log_volume": 0.61, "hydrostatic_bulk_modulus_GPa": 189}, "structure": {"cell": {"a": 3.578, "b": 10.85, "c": 7.116}, "sites": [["Fe", "2a", 0, 0, 0], ["Fe", "4i", 0, 0.331, 0], ["Fe", "4j", 0, 0.3325, 0.5], ["Ni", "4l", 0, 0.5, 0.2401], ["Ni", "8n", 0, 0.1679, 0.2491], ["Pd", "2d", 0, 0, 0.5]], "relaxed_in": "r²SCAN", "starting_structure": "a calculated one from the Alexandria database"}, "ground_state": {"method": "r²SCAN", "program": "dft", "energy_above_hull_meV_per_atom": 33, "magnetic_order": "ferromagnetic"}, "notes_on_the_results": {"notes": ["With 2% less and more volume (steps of 0.02 in ln V), and the shape and atoms relaxed, in the same magnetic order, the pressure changes by +3.93 and −3.61 GPa, which is a bulk modulus of 189 GPa. Each 1% of volume changes a by 0.40%, b by 0.41% and c by 0.19%.", "The integral of the spin density's size, which is 1.85 μB per atom, changes by −1.27% when squeezed and by +1.16% when stretched, so d ln m/d ln V is 0.61. The net moment changes by −0.232 and +0.205 μB per formula unit."]}, "run_times": {"this_property": ["r²SCAN relaxation in a fixed cell, 8 runs (12 atoms, 750 k-points, spin-polarised): from 47 s (2 steps) to 2.2 min (4 steps) on 16 vCPUs (Intel Xeon), summing to 12 min."]}}